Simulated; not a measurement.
{"formula": "La3Pt4As4", "space_group": "Immm", "property": "plasma frequency and Fermi velocity", "method": {"name": "r²SCAN", "program": "The DFT code and BoltzTraP2 26.3.1", "known_error": "In our tests on 28 metals, its plasma frequencies missed the measured ones by 13% in the median and were mostly too high, most of all in the magnets Fe and FeSn, at 1.7 and 2.6 times the measured."}, "notes": ["BoltzTraP2 interpolated the bands from 1056 irreducible k-points. The sums over the Fermi surface are at 300 K, without spin–orbit coupling. The plasma frequency is Drude's, unscreened. All electrons are taken to have one mean free path λ, which isn't calculated. Correlations that make electrons heavier are left out."], "structure": {"cell": {"a": 4.287, "b": 4.378, "c": 25.111}, "sites": [["La", "2a", 0, 0, 0], ["La", "4j", 0.5, 0, 0.3491], ["Pt", "4i", 0, 0, 0.2545], ["Pt", "4j", 0.5, 0, 0.0949], ["As", "4i", 0, 0, 0.4481], ["As", "4j", 0.5, 0, 0.1939]], "relaxed_in": "r²SCAN", "starting_structure": "a calculated one from the Alexandria database"}, "values": {"plasma_frequency_eV": 2.77, "rms_fermi_velocity_1e5_m_per_s": 4.29, "resistivity_times_mean_free_path_1e-16_ohm_m2": 29.2, "lowest_plasma_frequency_eV": 2.34, "highest_plasma_frequency_eV": 3.01, "resistivity_times_mean_free_path_along_best_axis_1e-16_ohm_m2": 24.3, "resistivity_times_mean_free_path_along_worst_axis_1e-16_ohm_m2": 46.8}, "ground_state": {"method": "r²SCAN", "program": "dft", "energy_above_hull_meV_per_atom": 103, "magnetic_order": "none"}, "notes_on_the_results": {"notes": ["The plasma frequency is 3.01 eV along a, 2.91 along b and 2.34 along c, with a root mean square of 2.77. On their own k-mesh, these sums have 0.34 states per eV and atom at the Fermi level.", "The resistivity times λ is 24.3 × 10⁻¹⁶ Ω m² along b, 24.8 along a and 46.8 along c, with a harmonic mean of 29.2."]}, "run_times": {"this_property": ["r²SCAN single point with band energies, 7 runs (11 atoms, 200 k-points): from 9 s (bands at 75 k-points) to 51 s (bands at 320 k-points) on 16 vCPUs, summing to 3.1 min.", "BoltzTraP2, band interpolation and Boltzmann transport, 4 runs (11 atoms, 6 bands): from 8 s (75 irreducible k-points) to 16 s (1,056 irreducible k-points) on 4 vCPUs (AMD EPYC), summing to 44 s.", "Together these used 53 vCPU-minutes."]}}